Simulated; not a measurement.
{"formula": "RuSb2", "space_group": "Pnnm", "property": "doping limits", "method": {"name": "r²SCAN supercells of the charged native defects, at one k-point, corrected for their size, and set against HSE06's band edges", "program": "VASP 6.6.1, with our DFT code for the band edges and the permittivity, and pydefect 0.10.1 for the correction", "known_error": "Where two crystals' limits differed by 0.75 eV or more, the one with the lower value had reached the higher measured carrier density in 26 of 26 p-type pairs, mostly against three oxides, and 36 of 47 n-type ones, and in wide gaps the limits can be too hopeful by 0.7 eV or more."}, "notes": ["A limit is the Fermi level at which the first of these native defects costs nothing, and says nothing of whether a dopant dissolves or is shallow."], "caution": "The crystal's structure or ground state is in some doubt; see the notes after the results.", "values": {"host_band_gap_eV": 0.49, "p_type_limit_above_valence_band_eV": -0.62, "n_type_limit_below_conduction_band_eV": -1.2, "growth_for_these_limits": "the best for each doping"}, "structure": {"cell": {"a": 5.979, "b": 6.714, "c": 3.214}, "sites": [["Ru", "2a", 0, 0, 0], ["Sb", "4g", 0.1825, 0.3588, 0]], "relaxed_in": "r²SCAN", "starting_structure": "a measured one from the Crystallography Open Database"}, "ground_state": {"method": "r²SCAN", "program": "our DFT code", "energy_above_hull_meV_per_atom": 0, "magnetic_order": "none"}, "notes_on_the_results": {"notes": ["The limits are from vacancies of Ru and Sb; the vacancy of a whole Sb₂ group; interstitial Ru and Sb; the antisites Ru on Sb and Sb on Ru. Net charges are in brackets, with any spin. The elements' usual charges are no guide here, so each is taken with its electrons paired at growing charges of both signs, up to one that is too great for it, and beyond 4 only as far as its ions' full charges lead. Unpaired electrons are tried where one of those states has a level for them. A listed state needn't be the defect's stable one anywhere in the gap, and at a high charge may include carriers that the host traps beside it. A defect that rebuilds its bonds in a way that wasn't calculated may cost less, which would make a limit too hopeful. No group was calculated as an interstitial. The supercell has 48 atoms, and its images lie 11.1 Å apart. There, at one mean-value k-point, away from Γ, VASP relaxed 109 defect structures with PBEsol, and then, with r²SCAN, each defect's best at each charge that it held. A relaxation stops, often at its first step in the second functional, once it is predicted to gain under 4 meV more in the first or 8 meV in the second, and that gain is counted. One that runs out of steps may have up to 50 meV left. The size correction (after Kumagai and Oba) uses a static permittivity of 31 to 36 by axis.", "Aligned by the mean electrostatic potential, HSE06's valence-band top lies 0.23 eV below r²SCAN's, and its conduction-band bottom 0.12 eV above r²SCAN's, whose gap is 0.14 eV with the supercell's settings. These values leave out spin–orbit coupling, which widens the ground state's gap by 0.03 eV. The chemical potentials are bounded by the crystal's competing phases, calculated in our DFT code with r²SCAN at 0 K. Any lower form of its own formula is ignored.", "p-type limit: −0.62 eV, counted from the valence-band top into the gap, and so inside the band. Only with the Fermi level there would interstitial Ru (3+, spin 1/2), Sb on Ru (4+, spin 1/2) and interstitial Ru (4+) cost nothing. This is in the growth that favours p-type doping most, with chemical potentials, counted from the elements at 0 K, of −0.58 eV for Ru and −0.14 eV for Sb.", "In that growth, with the Fermi level at the valence-band top, the formation energies, in the order in which the donors would pin it, are 1.85 eV for interstitial Ru (3+, spin 1/2), 2.47 eV for Sb on Ru (4+, spin 1/2), 2.49 eV for interstitial Ru (4+), 2.57 eV for Sb on Ru (3+, spin 1), 3.74 eV for interstitial Sb (4+, spin 1/2), 1.89 eV for interstitial Ru (2+), 2.35 eV for the Ru vacancy (2+), 3.98 eV for Ru on Sb (3+), 4.20 eV for interstitial Sb (3+), 4.42 eV for the Sb vacancy (3+), 3.11 eV for Sb on Ru (2+, spin 1/2), 3.83 eV for Ru on Sb (2+, spin 1/2), 4.00 eV for the Sb vacancy (2+, spin 1/2), 2.04 eV for the Ru vacancy (+, spin 1/2), 2.55 eV for interstitial Ru (+, spin 1/2), 3.68 eV for the Sb vacancy (+), 3.74 eV for Sb on Ru (+), 3.78 eV for Ru on Sb (+, spin 1) and 5.23 eV for interstitial Sb (+). Where a defect costs more at a greater charge, by these energies it never takes that charge with the Fermi level in the gap. Interstitial Ru (3+, spin 1/2) has 5 Sb at 2.49 to 2.59 Å and 1 Ru at 2.81 Å.", "n-type limit: −1.20 eV, counted from the conduction-band bottom into the gap, and so inside the band. Only with the Fermi level there would the Ru vacancy (2−) and interstitial Ru (4−) cost nothing. This is in the growth that favours n-type doping most, with chemical potentials, counted from the elements at 0 K, of −0.71 eV for Ru and −0.07 eV for Sb.", "In that growth, with the Fermi level at the conduction-band bottom, the formation energies, in the order in which the acceptors would pin it, are 2.40 eV for the Ru vacancy (2−), 4.80 eV for interstitial Ru (4−), 6.33 eV for the Sb₂ vacancy (5−, spin 1/2), 3.99 eV for the Sb vacancy (3−), 5.83 eV for the Sb₂ vacancy (4−), 4.89 eV for Ru on Sb (3−), 3.59 eV for the Sb vacancy (2−, spin 1/2), 5.67 eV for the Sb₂ vacancy (3−, spin 1/2), 1.95 eV for the Ru vacancy (−, spin 1/2), 4.04 eV for interstitial Ru (2−), 4.31 eV for Ru on Sb (2−, spin 1/2), 6.72 eV for interstitial Sb (3−), 5.64 eV for the Sb₂ vacancy (2−), 3.22 eV for the Sb vacancy (−), 6.52 eV for interstitial Sb (2−, spin 1/2), 3.79 eV for interstitial Ru (−, spin 1/2), 4.06 eV for Ru on Sb (−, spin 1), 6.07 eV for interstitial Sb (−, spin 1) and 6.34 eV for the Sb₂ vacancy (−, spin 1/2). Where a defect costs more at a greater charge, by these energies it never takes that charge with the Fermi level in the gap. Around the Ru vacancy (2−), its 6 nearest Sb (at first 2.66 Å away) move about 0.1 Å inwards, and its 2 nearest Ru (at first 3.21 Å away) move about 0.05 Å outwards.", "The Ru vacancy (4+), the Ru vacancy (3+), the Sb₂ vacancy (2+), the Sb₂ vacancy (+), Ru on Sb (5+) and Ru on Sb (4+) are left out, since each doesn't hold that charge here, and takes electrons from the valence band or from distant atoms. Interstitial Sb (2+), the Ru vacancy (4−), the Ru vacancy (3−), interstitial Ru (3−) and Sb on Ru (−) are left out, since each doesn't hold that charge here, and gives electrons to the conduction band or to distant atoms. Whether a defect holds a charge was tested only in PBEsol or r²SCAN, so a state that is left out might be held with the Fermi level between r²SCAN's band edge and HSE06's. Both limits lie beyond r²SCAN's own band edges, so such a state could pin the Fermi level sooner. A hole or an electron in a wide orbital that is made of a band's own states is taken to move with that band's edge from r²SCAN to HSE06. The formation energies above include that change, which is 0.45 eV for the Ru vacancy (2+), 0.23 eV for the Ru vacancy (+, spin 1/2), 0.45 eV for the Sb vacancy (+), 0.90 eV for the Sb vacancy (3+), 0.68 eV for the Sb vacancy (2+, spin 1/2), 0.45 eV for interstitial Ru (4+), 0.12 eV for interstitial Ru (+, spin 1/2), 0.24 eV for interstitial Sb (+), 0.24 eV for interstitial Sb (3+), 0.12 eV for interstitial Sb (4+, spin 1/2), 0.49 eV for Sb on Ru (+), 0.24 eV for Sb on Ru (2+, spin 1/2), 0.24 eV for the Ru vacancy (2−), 0.12 eV for the Ru vacancy (−, spin 1/2), 0.24 eV for the Sb vacancy (3−), 0.12 eV for the Sb vacancy (2−, spin 1/2), 0.45 eV for the Sb₂ vacancy (−, spin 1/2), 0.12 eV for the Sb₂ vacancy (5−, spin 1/2), 0.24 eV for interstitial Ru (2−), 0.36 eV for interstitial Ru (−, spin 1/2), 0.24 eV for interstitial Sb (−, spin 1), 0.24 eV for interstitial Sb (3−) and 0.36 eV for interstitial Sb (2−, spin 1/2). Far inside a band, a charge state that wasn't calculated can form first. So may one that the defect doesn't hold at the band's edge. Such a limit can therefore be too hopeful, by up to about 1 eV.", "The remaining notes are on the crystal's structure and ground state.", "In r²SCAN, a gap as narrow as this crystal's is often half the real one, or less."]}, "run_times": {"this_property": ["Our DFT code, r²SCAN single point (6 atoms, 72 k-points): 6 s on 4 vCPUs (AMD EPYC).", "Our DFT code, HSE06 single point with band energies, 3 runs (6 atoms, 108 k-points): from 66 s (bands at 7 k-points) to 93 s (bands at 9 k-points) on 16 vCPUs (AMD EPYC), summing to 4.0 min.", "Our DFT code, r²SCAN single point with band energies (6 atoms, 225 k-points, bands at 4 k-points): 10 s on 4 vCPUs (AMD EPYC).", "Our DFT code, r²SCAN DFPT Γ-point phonons, permittivity and Born charges with their ground state (6 atoms, 300 k-points, further k-points of its own for the field's response): 67 s on 16 vCPUs (AMD EPYC).", "pydefect, finite-size charge corrections, 158 runs: 1 to 3 s each on 4 vCPUs, summing to 5.7 min.", "Its runs, timed or not, include those on the perfect crystal, and any on an element, but not those behind its hull of competing phases."]}}